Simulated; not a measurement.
{"material": "amorphous SiO₂/largely crystalline HfO₂ with an oxide layer of 50% Be and 50% Nb, at 10.9×10¹⁴ cations/cm²", "family": "thinner and thicker dipole layers between amorphous silica and largely crystalline hafnia", "design": {"dopant": "Nb", "codopant": "Be", "share": 50, "cations": 12}, "added_cations_1e14_per_cm2": {"Be": 5.44, "Nb": 5.44}, "method": "Learned potentials made this structure. NEP89 quenched the two films, and PET-MAD relaxed them, and then, with every mass set to 25 u, melted the middle of the stack at 5000 K, held it at 3200 K for 4.5 ps, cooled it to 1400 K in 9 ps and then to 100 K, and relaxed it. r²SCAN at 500 eV (PAW, Γ point, dipole correction) then relaxed it for up to 12 steps, towards 0.12 eV/Å. Atoms tagged 0 stayed where the potentials put them, and those tagged 2 moved as one body. The undoped stacks' and crystalline oxides' values were calculated beforehand in the DFT code, with the same PAW files. A threshold shift is the vacuum step of a blank, which is the same stack with a layer of HfO₂, less this stack's. The blank's layer has as many cations as this one. What HSE06 adds to the blank is taken from a blank with eight. No cell was tested for whether bonds still join the silica to the hafnia.", "check_against_measurements": "At this dose the method failed its check. With La, Al and Y, mean shifts from the blank were 0.37 V off, where predicting no shift gives 0.29, though the three came out in the measured order. From the stack with no layer, which wasn't the check's zero, they were 0.20 V off. The measured values were interpolated or scaled from other doses, and the other elements and quantities are unchecked at this one. No measured shift was compared for Be. No measured shift was compared for Nb.", "limits": "There is no silicon channel, gate metal or fixed charge, and the layer was put at the interface by hand. The potentials have no explicit long-range electrostatics. PET-MAD's energies favour large dipoles more than r²SCAN's do, so it probably exaggerates differences between layers. The slab's free faces can set its gap. The melt's height is fixed by an assumed volume for each oxide, which the added thickness mostly repeats.", "note": "This is one small glass. Its step scatters from glass to glass by 0.6 to 1.2 V, depending on the layer, so only the mean of many is a prediction. A state's shares are as the DFT code divides it among the atoms, and another division would give other shares.", "zero_of_the_shifts": "The blank only adds HfO₂ to HfO₂, which should shift nothing, yet its vacuum step lies 0.41 ± 0.05 V from that of the stack with no layer, for an unknown cause. So the zero of these shifts is unsure by about that much, and those from the blank were mostly more negative than the measured ones. This layer's mean shift is negative from the blank and positive from the stack with no layer, so the calculation doesn't show which way it moves a threshold.", "threshold_shift_of_all_cells_V": {"mean": -0.128, "standard_error": 0.07, "cells": 126, "mean_from_the_stack_with_no_layer": 0.292}, "r2SCAN": {"vacuum_step_hafnia_less_silica_eV": -2.922, "slab_gap_eV": 2.105, "highest_filled_state_shares": {"Si": 0.04, "O": 0.94, "Hf": 0.0, "Be": 0.01, "Nb": 0.0}, "lowest_empty_state_shares": {"Si": 0.01, "O": 0.31, "Hf": 0.02, "Be": 0.0, "Nb": 0.65}, "threshold_shift_V": 1.078, "largest_force_left_eV_per_angstrom": 0.104, "dopants": {"Be": {"effective_coordination_number": 3.18, "oxygen_bond_angstrom": 1.572, "share_of_its_oxygens_on_Si": 0.5, "share_of_its_oxygens_on_Hf": 0.33}, "Nb": {"effective_coordination_number": 4.46, "oxygen_bond_angstrom": 1.904, "share_of_its_oxygens_on_Si": 0.2, "share_of_its_oxygens_on_Hf": 0.48}}, "Si_O_Si_bridges": 41, "oxygens_on_one_Si": 14, "O_O_bonds": 0}, "structure_from_the_learned_potentials": {"cell_angstrom": [10.5, 10.5, 30.0], "elements": "Si O O O O Si O Si O O O O O O O O Si O O O O Si Si O Si Si Si Si O O O O O O O O O Si O O O Si Si O O O Si O Si Si Si Si O O Si O O O O O O O Si Si O O Si Si O Si O O Hf O O O Hf O O Hf O Hf Hf Hf O O O Hf Hf Hf O O O O O O O O O O O Hf O Hf Hf O O O Hf Hf O Hf O Hf O O O O O Hf Hf O O O O O Hf O O O O Hf Hf O Hf O O O O O O O Hf Hf O O O O O O O O Be Be O Be O O O Nb Be Nb Nb O O O Nb O Nb O Be O Nb O O O Be", "tags": "111110011001101000000000011101110111111111001001100110110110101100000001212111111121211212121212122122221121111111212222212221112212211122221222111111111111111111111111111111111", "positions_angstrom": [[1.576, 8.555, 12.447], [4.924, 3.732, 10.794], [8.425, 7.266, 12.153], [2.32, 7.253, 11.83], [4.21, 0.077, 10.494], [8.188, 0.898, 6.881], [1.486, 5.811, 5.232], [2.787, 0.415, 11.135], [8.262, 4.822, 13.041], [5.612, 6.841, 7.229], [10.018, 4.666, 8.491], [10.021, 3.541, 11.465], [1.479, 1.511, 14.538], [2.063, 1.444, 7.852], [8.814, 9.199, 10.287], [3.98, 1.221, 5.903], [5.26, 0.381, 6.474], [0.76, 6.857, 7.547], [5.217, 0.581, 8.075], [10.128, 4.132, 5.985], [8.543, 2.496, 7.208], [6.962, 6.324, 8.027], [1.515, 7.2, 6.141], [6.756, 0.891, 6.069], [4.861, 9.972, 9.183], [2.668, 5.931, 10.958], [9.73, 1.968, 11.047], [6.693, 3.15, 16.315], [9.312, 0.175, 5.907], [2.843, 2.002, 11.468], [6.15, 5.87, 11.873], [2.772, 4.615, 11.947], [3.102, 7.544, 6.355], [0.121, 8.773, 11.86], [1.731, 4.539, 15.322], [2.482, 9.899, 12.371], [6.256, 9.392, 9.777], [10.491, 1.548, 13.817], [1.735, 10.462, 9.994], [10.374, 1.603, 9.567], [6.448, 5.44, 9.283], [5.399, 1.8, 13.955], [1.259, 4.335, 5.945], [4.125, 8.691, 8.49], [1.514, 5.721, 9.842], [7.865, 5.227, 7.162], [2.407, 1.551, 6.222], [7.871, 2.387, 17.206], [9.721, 4.288, 12.9], [0.943, 5.465, 8.368], [9.067, 4.085, 7.24], [7.713, 9.165, 9.151], [0.294, 5.509, 13.33], [0.387, 9.993, 7.771], [9.01, 8.661, 11.783], [0.119, 6.805, 16.096], [1.448, 0.438, 5.526], [9.477, 0.63, 14.776], [4.414, 2.935, 13.311], [7.754, 7.709, 8.46], [8.208, 1.557, 11.24], [8.077, 10.421, 8.226], [5.465, 5.299, 10.579], [3.768, 3.305, 11.858], [0.643, 8.482, 5.589], [5.111, 9.277, 6.15], [0.287, 9.986, 6.148], [4.492, 8.036, 7.033], [2.027, 2.975, 5.488], [0.948, 0.635, 8.772], [1.867, 4.512, 7.448], [8.324, 9.843, 12.753], [8.521, 9.733, 23.229], [6.54, 4.551, 19.098], [4.64, 9.726, 24.716], [6.146, 2.794, 20.874], [10.319, 1.03, 20.678], [8.88, 9.765, 21.112], [9.01, 4.505, 19.152], [2.339, 9.872, 19.261], [1.244, 8.162, 13.998], [5.025, 7.954, 20.545], [0.686, 0.971, 24.326], [9.259, 0.812, 16.972], [7.406, 0.984, 22.946], [8.868, 6.271, 21.08], [10.433, 9.668, 17.182], [5.938, 0.979, 24.34], [7.751, 6.226, 19.37], [3.278, 6.217, 23.235], [3.598, 9.642, 20.883], [1.832, 9.719, 24.754], [6.167, 6.296, 20.819], [4.641, 6.22, 24.717], [3.58, 6.193, 21.002], [1.833, 6.216, 24.754], [1.289, 1.076, 19.156], [7.086, 6.232, 24.768], [1.836, 2.718, 24.753], [0.89, 6.261, 20.865], [4.691, 4.476, 22.752], [0.689, 7.969, 24.331], [4.687, 0.974, 22.754], [0.688, 4.469, 24.33], [2.403, 2.754, 19.505], [2.774, 10.17, 17.241], [4.644, 2.728, 24.709], [3.61, 2.701, 21.115], [7.637, 2.822, 19.364], [10.364, 8.049, 20.696], [6.943, 4.696, 16.188], [5.121, 0.987, 20.684], [1.445, 8.005, 19.256], [10.289, 4.495, 20.667], [9.934, 0.983, 22.742], [3.877, 1.067, 19.081], [9.938, 7.978, 22.747], [4.691, 7.968, 22.757], [9.891, 9.732, 24.7], [5.937, 4.479, 24.342], [8.524, 6.232, 23.235], [7.864, 9.594, 17.363], [7.409, 7.98, 22.95], [7.086, 2.73, 24.762], [7.083, 9.73, 24.759], [9.147, 8.054, 19.114], [5.102, 4.516, 20.632], [6.526, 8.076, 18.992], [2.16, 0.969, 22.938], [9.892, 6.227, 24.708], [8.839, 2.695, 21.042], [8.522, 2.733, 23.231], [3.277, 9.72, 23.237], [0.897, 9.805, 20.851], [7.662, 9.759, 19.502], [3.141, 6.901, 15.095], [9.935, 4.481, 22.746], [2.164, 7.968, 22.945], [7.408, 4.486, 22.951], [2.16, 4.468, 22.94], [0.891, 2.755, 20.952], [9.894, 2.729, 24.703], [5.939, 7.976, 24.344], [3.276, 2.72, 23.232], [6.127, 9.667, 20.915], [5.369, 2.655, 17.222], [0.062, 1.153, 12.271], [8.776, 8.609, 15.158], [9.11, 0.952, 19.026], [6.112, 0.855, 12.914], [10.074, 3.108, 14.047], [4.376, 4.946, 16.563], [7.574, 6.017, 12.364], [7.439, 0.645, 12.191], [3.87, 4.278, 19.03], [8.769, 9.816, 14.204], [2.878, 2.671, 17.24], [6.627, 0.991, 19.286], [6.578, 2.455, 14.877], [2.321, 6.256, 19.412], [6.375, 8.621, 17.375], [4.278, 0.717, 16.968], [9.375, 8.14, 16.808], [1.352, 4.504, 19.245], [0.077, 2.37, 16.863], [5.41, 9.864, 17.223], [3.978, 6.661, 16.71], [5.853, 7.319, 16.535], [1.23, 6.408, 14.69], [8.14, 6.682, 17.326], [4.237, 3.73, 17.525], [4.425, 1.051, 15.112], [1.545, 2.836, 15.886], [3.96, 7.501, 18.812], [2.276, 6.21, 17.548], [4.083, 6.118, 10.215], [6.955, 6.142, 16.47]]}, "structure_after_r2SCAN": {"cell_angstrom": [10.5, 10.5, 30.0], "elements": "Si O O O O Si O Si O O O O O O O O Si O O O O Si Si O Si Si Si Si O O O O O O O O O Si O O O Si Si O O O Si O Si Si Si Si O O Si O O O O O O O Si Si O O Si Si O Si O O Hf O O O Hf O O Hf O Hf Hf Hf O O O Hf Hf Hf O O O O O O O O O O O Hf O Hf Hf O O O Hf Hf O Hf O Hf O O O O O Hf Hf O O O O O Hf O O O O Hf Hf O Hf O O O O O O O Hf Hf O O O O O O O O Be Be O Be O O O Nb Be Nb Nb O O O Nb O Nb O Be O Nb O O O Be", "tags": "111110011001101000000000011101110111111111001001100110110110101100000001212111111121211212121212122122221121111111212222212221112212211122221222111111111111111111111111111111111", "positions_angstrom": [[1.637, 8.45, 12.448], [4.949, 3.636, 10.698], [8.402, 7.162, 12.004], [2.388, 7.12, 11.898], [4.207, 0.055, 10.497], [8.188, 0.898, 6.881], [1.486, 5.811, 5.232], [2.782, 0.366, 11.134], [8.398, 4.801, 13.103], [5.612, 6.841, 7.229], [10.018, 4.666, 8.491], [10.088, 3.498, 11.46], [1.697, 1.441, 14.399], [2.063, 1.444, 7.852], [8.855, 9.184, 10.272], [3.98, 1.221, 5.903], [5.26, 0.381, 6.474], [0.76, 6.857, 7.547], [5.217, 0.581, 8.075], [10.128, 4.132, 5.985], [8.543, 2.496, 7.208], [6.962, 6.324, 8.027], [1.515, 7.2, 6.141], [6.756, 0.891, 6.069], [4.861, 9.972, 9.183], [2.724, 5.84, 10.948], [9.788, 1.933, 11.032], [7.064, 3.004, 16.214], [9.312, 0.175, 5.907], [2.875, 1.941, 11.518], [6.201, 5.645, 11.911], [2.859, 4.53, 11.946], [3.102, 7.544, 6.355], [0.165, 8.589, 11.88], [2.004, 4.391, 15.275], [2.501, 9.811, 12.345], [6.268, 9.4, 9.783], [10.68, 1.489, 13.747], [1.72, 10.447, 9.999], [10.384, 1.616, 9.538], [6.49, 5.431, 9.29], [5.59, 1.741, 13.874], [1.259, 4.335, 5.945], [4.125, 8.691, 8.49], [1.553, 5.687, 9.845], [7.865, 5.227, 7.162], [2.407, 1.551, 6.222], [8.264, 2.23, 17.073], [9.828, 4.212, 12.911], [0.943, 5.465, 8.368], [9.067, 4.085, 7.24], [7.724, 9.164, 9.148], [0.461, 5.394, 13.307], [0.387, 9.993, 7.771], [9.05, 8.548, 11.727], [0.519, 6.624, 16.065], [1.448, 0.438, 5.526], [9.738, 0.497, 14.715], [4.589, 2.872, 13.249], [7.754, 7.709, 8.46], [8.285, 1.494, 11.271], [8.077, 10.421, 8.226], [5.515, 5.206, 10.564], [3.854, 3.218, 11.823], [0.643, 8.482, 5.589], [5.111, 9.277, 6.15], [0.287, 9.986, 6.148], [4.492, 8.036, 7.033], [2.027, 2.975, 5.488], [0.948, 0.635, 8.772], [1.867, 4.512, 7.448], [8.435, 9.724, 12.756], [9.088, 9.612, 23.143], [7.029, 4.417, 19.003], [5.207, 9.605, 24.629], [6.67, 2.665, 20.772], [10.812, 0.912, 20.576], [9.395, 9.641, 21.018], [9.502, 4.378, 19.064], [2.823, 9.747, 19.216], [1.414, 8.087, 14.029], [5.532, 7.823, 20.452], [1.253, 0.85, 24.24], [9.657, 0.659, 16.869], [7.973, 0.863, 22.86], [9.4, 6.155, 20.986], [10.848, 9.522, 17.04], [6.505, 0.858, 24.254], [8.242, 6.089, 19.271], [3.845, 6.096, 23.149], [4.118, 9.515, 20.824], [2.398, 9.598, 24.668], [6.688, 6.171, 20.723], [5.207, 6.1, 24.631], [4.103, 6.06, 20.93], [2.4, 6.095, 24.668], [1.769, 0.955, 19.088], [7.653, 6.112, 24.682], [2.402, 2.597, 24.667], [1.416, 6.138, 20.789], [5.257, 4.355, 22.666], [1.256, 7.848, 24.244], [5.254, 0.853, 22.668], [1.254, 4.348, 24.243], [2.892, 2.634, 19.43], [3.184, 10.04, 17.2], [5.21, 2.607, 24.623], [4.142, 2.591, 21.022], [8.127, 2.687, 19.26], [10.859, 7.917, 20.594], [7.332, 4.549, 16.138], [5.634, 0.856, 20.59], [1.924, 7.883, 19.177], [10.799, 4.375, 20.569], [10.5, 0.862, 22.656], [4.348, 0.921, 19.016], [10.505, 7.857, 22.661], [5.258, 7.848, 22.671], [10.458, 9.612, 24.614], [6.504, 4.358, 24.256], [9.091, 6.111, 23.149], [8.289, 9.471, 17.273], [7.976, 7.86, 22.863], [7.653, 2.609, 24.676], [7.65, 9.609, 24.673], [9.619, 7.916, 19.015], [5.608, 4.388, 20.523], [6.976, 7.966, 18.892], [2.727, 0.848, 22.852], [10.459, 6.106, 24.622], [9.358, 2.57, 20.948], [9.089, 2.612, 23.145], [3.843, 9.599, 23.15], [1.396, 9.681, 20.777], [8.146, 9.624, 19.409], [3.459, 6.729, 14.936], [10.502, 4.36, 22.66], [2.731, 7.847, 22.859], [7.975, 4.365, 22.865], [2.727, 4.348, 22.854], [1.404, 2.636, 20.88], [10.461, 2.608, 24.616], [6.506, 7.855, 24.258], [3.843, 2.6, 23.145], [6.646, 9.538, 20.839], [5.77, 2.512, 17.164], [0.18, 1.097, 12.2], [9.144, 8.44, 15.052], [9.577, 0.829, 18.932], [6.215, 0.723, 12.854], [10.178, 3.007, 14.017], [4.739, 4.767, 16.383], [7.636, 5.889, 12.334], [7.56, 0.517, 12.174], [4.349, 4.178, 18.928], [9.041, 9.683, 14.143], [3.288, 2.547, 17.192], [7.103, 0.854, 19.187], [6.824, 2.354, 14.764], [2.827, 6.14, 19.335], [6.763, 8.477, 17.283], [4.678, 0.593, 16.902], [9.789, 8.002, 16.689], [1.843, 4.384, 19.164], [0.497, 2.206, 16.793], [5.843, 9.748, 17.07], [4.362, 6.489, 16.514], [6.234, 7.164, 16.446], [1.525, 6.277, 14.563], [8.536, 6.551, 17.241], [4.631, 3.593, 17.409], [4.636, 1.023, 15.066], [1.95, 2.679, 15.808], [4.428, 7.363, 18.748], [2.73, 6.109, 17.466], [4.145, 6.062, 10.238], [7.355, 6.003, 16.384]]}, "run_times": ["melt and quench of 2 cells with the learned potential PET-MAD, 64 runs (177 atoms): 2,100 to 5,420 s each on 4 vCPUs (AMD EPYC, Intel Xeon).", "r²SCAN relaxation, 127 runs (177 atoms): 115 to 738 s each on 16 vCPUs (AMD EPYC, Intel Xeon).", "HSE06 single point, 4 runs (177 atoms): 435 to 541 s each on 16 vCPUs (AMD EPYC)."]}